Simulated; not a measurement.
{"formula": "BaSrY4O8", "space_group": "Pmc2_1", "property": "spontaneous polarisation and its reversal", "method": {"name": "r²SCAN, with a search for a non-polar structure from which the Berry phase could be followed, at 0 K", "program": "The DFT code, with our own scripts for that search", "known_error": "The error of these figures isn't known, since our tests against measurement counted no such run."}, "notes": ["The search went on to far references, which take a large shear, or a shift of over 1.2 Å for some atom or 0.56 Å as a root mean square.", "Of four far references that were found, DFT was given only the two that a learned potential, PET-OMat, chose after relaxing each itself. No value here is the potential's.", "References were sought only in the crystal's primitive cell. An antipolar order that needs a larger cell wasn't tried, and could lie far lower, even below the crystal.", "The remaining notes are on the crystal's structure and ground state.", "The gap in r²SCAN is typically 20 to 30% too narrow, by our tests."], "structure": {"cell": {"a": 3.432, "b": 12.039, "c": 10.248}, "sites": [["Ba", "2a", 0, 0.1, 0], ["Sr", "2b", 0.5, 0.3987, 0.4934], ["Y", "2a", 0, 0.1428, 0.6709], ["Y", "2a", 0, 0.3628, 0.17], ["Y", "2b", 0.5, 0.1438, 0.3256], ["Y", "2b", 0.5, 0.3658, 0.8209], ["O", "2a", 0, 0.0337, 0.2654], ["O", "2a", 0, 0.2732, 0.3703], ["O", "2a", 0, 0.3304, 0.67], ["O", "2a", 0, 0.4233, 0.9573], ["O", "2b", 0.5, 0.0893, 0.5372], ["O", "2b", 0.5, 0.1793, 0.8165], ["O", "2b", 0.5, 0.2345, 0.129], ["O", "2b", 0.5, 0.4663, 0.2315]], "relaxed_in": "r²SCAN", "starting_structure": "a calculated one from the Materials Project"}, "values": {"spontaneous_polarisation_μC_per_cm2": null, "switching_barrier_upper_bound_meV_per_atom": null, "polar_well_depth_upper_bound_meV_per_atom": null, "ideal_switching_field_upper_bound_MV_per_cm": null}, "ground_state": {"method": "r²SCAN", "program": "dft", "energy_above_hull_meV_per_atom": 4, "magnetic_order": "none"}, "notes_on_the_results": {"notes": ["No polarisation or barrier is given. The reference is a non-polar structure halfway to the reversed crystal, but the electrons' state and its Berry phase couldn't be followed smoothly to it. Each atom is taken straight to a nearby place of its kind in the reversed copy, so routes on which a group turns far, and most on which layers slide, aren't tried.", "Relaxed with its symmetry held, the reference has space group Pmma, and came out 38.9 meV per atom above the crystal.", "With its own axes and origin, it has a = 11.258 Å, b = 3.396 Å and c = 11.239 Å, with Ba at 2e (0.25, 0, 0.1118), Sr at 2f (0.25, 0.5, 0.6131), Y at 4i (0.0721, 0, 0.3699), Y at 4j (0.0714, 0.5, 0.8624), O at 2a (0, 0, 0), O at 2d (0, 0.5, 0.5), O at 2e (0.25, 0, 0.4549), O at 2f (0.25, 0.5, 0.9395), O at 4i (0.1069, 0, 0.7333) and O at 4j (0.1039, 0.5, 0.2415).", "This reference did relax, but we give no depth for the polar well where a calculation on its route failed or is in doubt.", "A far one, in space group P2/c, lies 768 meV per atom above the crystal. It gives no polarisation, since it has no gap, or one under 0.15 eV, in r²SCAN (whose gaps are usually too narrow)."]}, "run_times": {"this_property": ["r²SCAN relaxation, 8 runs (28 atoms): from 16 s (20 k-points, 5 steps) to 54 s (24 k-points, 19 steps) on 16 vCPUs (AMD EPYC), summing to 3.5 min.", "r²SCAN single point with band energies, 3 runs (28 atoms, 24 k-points): from 12 s (bands at 10 k-points) to 20 s (bands at 65 k-points) on 16 vCPUs (AMD EPYC), summing to 46 s.", "r²SCAN single point with Berry-phase polarisation, 13 runs (28 atoms, 72 k-points): 13 to 30 s each on 16 vCPUs (AMD EPYC), summing to 4.1 min.", "r²SCAN single point with Berry-phase polarisation (28 atoms, 72 k-points): 49 s on 4 vCPUs (AMD EPYC).", "The learned potential PET-OMat, screening of polarisation-switching paths (28 atoms, 4 paths): 48 s on 4 vCPUs (AMD EPYC).", "r²SCAN single point (28 atoms, 162 k-points): 32 s on 16 vCPUs (AMD EPYC).", "Together these used 2.5 vCPU-hours."]}}